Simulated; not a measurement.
{"formula": "HfZn2Al", "space_group": "P4/mmm", "property": "plasma frequency and Fermi velocity", "method": {"name": "r²SCAN", "program": "The DFT code and BoltzTraP2 26.3.1", "known_error": "In our tests on 28 metals, its plasma frequencies missed the measured ones by 13% in the median and were mostly too high, most of all in the magnets Fe and FeSn, at 1.7 and 2.6 times the measured."}, "notes": ["BoltzTraP2 interpolated the bands from 292 irreducible k-points. The sums over the Fermi surface are at 300 K, without spin–orbit coupling. The plasma frequency is Drude's, unscreened. All electrons are taken to have one mean free path λ, which isn't calculated. Correlations that make electrons heavier are left out."], "values": {"plasma_frequency_eV": 5.22, "rms_fermi_velocity_1e5_m_per_s": 7.8, "resistivity_times_mean_free_path_1e-16_ohm_m2": 15.0, "lowest_plasma_frequency_eV": 4.85, "highest_plasma_frequency_eV": 5.4, "resistivity_times_mean_free_path_along_best_axis_1e-16_ohm_m2": 13.8, "resistivity_times_mean_free_path_along_worst_axis_1e-16_ohm_m2": 17.9}, "structure": {"cell": {"a": 3.996, "c": 4.037}, "sites": [["Hf", "1a", 0, 0, 0], ["Zn", "2e", 0, 0.5, 0.5], ["Al", "1c", 0.5, 0.5, 0]], "relaxed_in": "r²SCAN", "starting_structure": "a calculated one, made by putting other elements into a structure from the Materials Project or the Crystallography Open Database and relaxing it with the learned potential PET-OMat"}, "ground_state": {"method": "r²SCAN", "program": "dft", "energy_above_hull_meV_per_atom": 0, "magnetic_order": "none"}, "notes_on_the_results": {"notes": ["The plasma frequency is 5.40 eV in the ab plane and 4.85 along c, with a root mean square of 5.22. On their own k-mesh, these sums have 0.28 states per eV and atom at the Fermi level.", "The resistivity times λ is 13.8 × 10⁻¹⁶ Ω m² in the ab plane and 17.9 along c, with a harmonic mean of 15.0."]}, "run_times": {"this_property": ["r²SCAN single point with band energies, 3 runs (4 atoms, 686 k-points): from 8 s (bands at 115 k-points) to 14 s (bands at 320 k-points) on 4 vCPUs (AMD EPYC), summing to 36 s.", "BoltzTraP2, band interpolation and Boltzmann transport, 2 runs (4 atoms, 3 bands): 8 s (115 irreducible k-points) and 9 s (292 irreducible k-points) on 4 vCPUs (Intel Xeon).", "Together these used 3.5 vCPU-minutes."]}}